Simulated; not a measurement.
{"formula": "CsY(SeO4)2", "space_group": "P-3", "property": "effective masses", "method": {"name": "r²SCAN without spin–orbit coupling or phonons, as the bare bands' conductivity masses, averaged over each edge's carriers at 300 K", "program": "The DFT code and BoltzTraP2 26.3.1", "known_error": "We have no test on bands as narrow as its holes', whose masses depend strongly on the functional, and whose real carriers often hop as small polarons, while in our tests the electrons' masses of 12 semiconductors were 8% off HSE06's."}, "notes": ["A carrier's mass is the harmonic mean over directions.", "The distance to the next band is the least at one k-point, among the states within 0.1 eV of the edge.", "Coordinates of k are in the reciprocal axes of the conventional cell.", "The remaining notes are on the crystal's structure and ground state.", "The gap in r²SCAN is typically 20 to 30% too narrow, by our tests."], "values": {"electron_mass_mₑ": 0.65, "electron_masses_by_direction_mₑ": {"in the ab plane": 0.62, "along c": 0.73}, "electron_density_of_states_mass_mₑ": 0.64, "effective_density_of_conduction_states_at_300_K_per_cm3": 1.3e+19, "conduction_bottom_at": "Γ", "distance_to_the_next_conduction_band_eV": 1.05, "hole_mass_mₑ": 10, "hole_masses_by_direction_mₑ": {"in the ab plane": 8.2, "along c": 18}, "hole_density_of_states_mass_mₑ": 17, "effective_density_of_valence_states_at_300_K_per_cm3": 1.7e+21, "valence_top_at": "near k = (0.12, −0.06, 0.26)", "distance_to_the_next_valence_band_eV": 0.0}, "structure": {"cell": {"a": 5.448, "c": 8.954}, "sites": [["Cs", "1a", 0, 0, 0], ["Y", "1b", 0, 0, 0.5], ["Se", "2d", "1/3", "2/3", 0.283], ["O", "2d", "1/3", "2/3", 0.1026], ["O", "6g", 0.0812, 0.3593, 0.3474]], "relaxed_in": "r²SCAN", "starting_structure": "a calculated one from the Alexandria database"}, "ground_state": {"method": "r²SCAN", "program": "dft", "energy_above_hull_meV_per_atom": 0, "magnetic_order": "none"}, "notes_on_the_results": {"notes": ["The valence band comes within 0.02 eV of its top at Γ too."]}, "run_times": {"this_property": ["r²SCAN single point with band energies, 2 runs (12 atoms, 48 k-points): 4 s (bands at 1 k-point) and 14 s (bands at 52 k-points) on 4 vCPUs.", "r²SCAN single point with band energies, 4 runs (12 atoms, 48 k-points): from 4 s (bands at 100 k-points) to 16 s (bands at 270 k-points) on 16 vCPUs (AMD EPYC), summing to 43 s.", "BoltzTraP2, band interpolation and Boltzmann transport (12 atoms, 6 bands, 394 irreducible k-points): 5 s on 4 vCPUs (Intel Xeon).", "Together these used 13 vCPU-minutes."]}}